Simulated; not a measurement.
{"formula": "K4LiCe3Se8", "space_group": "R-3m", "property": "magnetic ground state among collinear orders", "method": {"name": "r²SCAN+rVV10", "program": "dft", "known_error": "On compounds of Ce, Yb and the actinides in our tests, it told rightly whether a magnet has a net moment or is an antiferromagnet in 29 of 41, and gave moments to 30 of 43 that have no magnetic order. Its competing phases and elements may have used any of our builds. Put on one zero, their energies agreed within 0.13 meV per atom in nine of ten, but about one magnetic run in fifty ended in another state."}, "notes": ["The moments are spins alone, and a site's is that within a sphere whose radius is about 0.4 of its atom's shortest bond.", "The polarisation is averaged over about 0.1 eV.", "r²SCAN leaves the 4f electron of trivalent Ce at the Fermi level, which can make an insulator a metal. A partly filled 4f shell has several states in r²SCAN, and a calculation can end in one that is up to 0.1 eV per atom above the lowest.", "r²SCAN+rVV10 can give a metal moments that are too large, or that the real one lacks, and can choose the wrong order.", "The moment on Ce is the spin alone, without the orbital moment, which opposes the spin and is usually larger."], "caution": "Some of these results are doubtful; see the notes after them.", "values": {"magnetic_order": "ferromagnetic", "kind_of_order_is_decided_in_this_method": false, "net_moment_μB_per_formula_unit": 1.0, "magnetisation_T": 0.025, "site_moments_μB": {"Ce": 0.42}, "spin_polarisation_at_fermi_level_percent": 100, "whole_band_gap_of_the_insulating_spin_eV": 1.54, "list_of_orders": [{"order": "spins opposed in none of the Ce–Ce pairs at 4.26 Å and half at 7.88 Å", "energy_meV_per_magnetic_atom": 0.0}, {"order": "parallel spins", "energy_meV_per_magnetic_atom": 0}, {"order": "spins opposed in 2/3 of the Ce–Ce pairs at 4.26 Å and 1/3 at 7.88 Å", "energy_meV_per_magnetic_atom": 1.5}, {"order": "spins opposed in 2/3 of the Ce–Ce pairs at 4.26 Å and 2/3 at 7.88 Å", "energy_meV_per_magnetic_atom": 1.7}]}, "structure": {"cell": {"a": 8.518, "c": 22.465}, "sites": [["K", "3a", 0, 0, 0], ["K", "9e", 0.5, 0, 0], ["Li", "3b", 0, 0, 0.5], ["Ce", "9d", 0.5, 0, 0.5], ["Se", "6c", 0, 0, 0.2378], ["Se", "18h", 0.1633, 0.8367, 0.0984]], "relaxed_in": "r²SCAN+rVV10", "starting_structure": "a calculated one from the Alexandria database"}, "ground_state": {"method": "r²SCAN+rVV10", "program": "dft", "energy_above_hull_meV_per_atom": 27}, "notes_on_the_results": {"notes": ["By their coarse meshes of k-points, the list's energies can be several meV off.", "The magnetic order is undecided, since the lowest states are too close to rank with confidence. One of them has opposed spins and no net moment, and the values are for another.", "This is the lowest state found from six collinear starts. The list's distances and energies, per Ce, are from rougher runs with fewer k-points, on the structure relaxed from parallel spins. With the full k-points, and relaxed only where that promised a gain, the best other state lies within 0.1 meV per Ce of it. The list leaves out further states, from +18.6 up.", "The ground state's Fermi level lies less than 0.1 eV above a gap of about 0.7 eV, with 1 electron between them for every 16 atoms, and less than 0.1 eV below a gap of about 0.4 eV, with 2 holes between them for every 16 atoms. It is a half-metal, with its gap in the minority spin."]}}